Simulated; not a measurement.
{"formula": "Sc2TiO5", "space_group": "Pnma", "property": "relaxed structure and formation energy", "method": {"name": "r²SCAN", "program": "dft", "known_error": "On oxides and halides in our tests, it missed measured formation enthalpies by 0.07 eV per atom and volumes by 1% on average. Its competing phases and elements may have used any of our builds. Put on one zero, their energies agreed within 0.13 meV per atom in nine of ten, but about one magnetic run in fifty ended in another state."}, "notes": ["A learned potential took the relaxation's first steps, and DFT finished it. No distortion of lower symmetry was looked for, except any that an order of spins or orbitals brings, so the crystal may be unstable against one.", "The hull is built from a list of measured and predicted phases of these elements, in the same method. Most of those were relaxed by a learned potential and then loosely by DFT, which in a few left the potential's cell as it was.", "In our tests the cohesive energies of 22 transition metals missed by 0.4 eV per atom on average, and a compound carries its elements' errors in proportion.", "A label such as Sc1 counts that element's sites, in the structure's order.", "The formation energy is relative to hcp Sc (ferromagnetic in r²SCAN, unlike the real metal; the moments lower that metal by about 40 meV per Sc atom), ω-Ti (lower in r²SCAN than its usual form) and O₂ molecules.", "In a wide-gap oxide of Ti, V, Nb, Ta, Mo or W, the gap in r²SCAN is typically 0 to 15% below the measured edge of absorption, by our tests."], "values": {"formation_energy_eV_per_atom": -3.632, "energy_above_hull_meV_per_atom": 32, "cohesive_energy_eV_per_atom": 7.0, "band_gap_eV": 3.65, "gap_is_direct": false, "least_direct_gap_eV": 3.67, "density_g_per_cm3": 4.06, "volume_Å3_per_atom": 11.13, "magnetic_order": "none", "dimensions_of_bonding": 3, "is_polar": false, "nearest_neighbours_Å": {"Ti–O": 1.83, "Sc–O": 2.02}, "neighbours": {"Sc1": "7 O at 2.14 to 2.27 Å", "Sc2": "6 O at 2.02 to 2.34 Å [ScO₆ octahedron, uneven bonds, angles 74 to 114°; 1 more O at 2.89 Å]", "Ti": "6 O at 1.83 to 2.24 Å [TiO₆ octahedron, uneven bonds, angles 75 to 105°]", "O1 and O2": "1 Ti at 1.83 to 1.94 Å and 3 Sc at 2.14 to 2.34 Å", "O3": "3 Sc (2 at 2.09 and 1 at 2.23 Å) and 1 Ti at 2.12 Å", "O4": "4 Sc (1 at 2.02, 1 at 2.03 and 2 at 2.17 Å)", "O5": "3 Ti (2 at 1.84 and 1 at 2.24 Å, the nearest two 146° apart)"}, "shortest_distances_of_other_pairs_Å": {"Sc–Ti": 3.14, "Sc–Sc": 3.23, "Ti–Ti": 3.25}, "lowest_mixture_of_other_formulas": [{"formula": "Sc2O3", "space_group": "Ia-3", "share_of_atoms": 0.625, "formation_energy_eV_per_atom": -3.857, "structure_is_from": "the Materials Project"}, {"formula": "TiO2", "space_group": "I4_1/amd", "share_of_atoms": 0.375, "formation_energy_eV_per_atom": -3.326, "structure_is_from": "the Materials Project"}], "energy_above_that_mixture_meV_per_atom": 26}, "structure": {"cell": {"a": 7.02, "b": 3.515, "c": 14.432}, "sites": [["Sc", "4c", 0.0715, 0.25, 0.0968], ["Sc", "4c", 0.1484, 0.25, 0.7264], ["Ti", "4c", 0.1278, 0.25, 0.4285], ["O", "4c", 0.2879, 0.25, 0.3284], ["O", "4c", 0.353, 0.25, 0.5063], ["O", "4c", 0.3706, 0.25, 0.1486], ["O", "4c", 0.4232, 0.25, 0.6855], ["O", "4c", 0.4394, 0.25, 0.9461]], "relaxed_in": "r²SCAN", "before_relaxation": {"source": "a calculated one from the Alexandria database", "space_group": "Pnma", "cell": {"a": 7.092, "b": 3.545, "c": 14.551}, "sites": [["Sc", "4c", 0.0696, 0.25, 0.0981], ["Sc", "4c", 0.1485, 0.25, 0.7247], ["Ti", "4c", 0.1301, 0.25, 0.4295], ["O", "4c", 0.2877, 0.25, 0.3289], ["O", "4c", 0.3536, 0.25, 0.5065], ["O", "4c", 0.3668, 0.25, 0.1485], ["O", "4c", 0.4247, 0.25, 0.6863], ["O", "4c", 0.4413, 0.25, 0.9447]]}}, "notes_on_the_results": {"notes": ["Through its 7 O, Sc1 shares edges with 8 Sc and 1 Ti, and corners with 3 Ti. Through its 6 O, Sc2 shares edges with 6 Sc, and corners with 2 Sc (Sc–O–Sc 124°) and 4 Ti. Through its 6 O, Ti shares edges with 1 Sc and 2 Ti, and corners with 7 Sc and 2 Ti (Ti–O–Ti 146°).", "The crystal lies 32 meV per atom above another structure of this formula, one from the Materials Project in space group Cmc2_1. That structure has a formation energy of −3.663 eV per atom and 12.5 Å³ per atom, and is listed with 16 atoms in its primitive cell. On its own mesh of k-points, that structure's gap is 3.7 eV in r²SCAN.", "The TiO₂ in the mixture lies 14 meV per atom below its usual form, which is in space group P4_2/mnm (COD 9001681).", "No moments survive from a start with parallel spins.", "The band gap is indirect, from Γ to the zone-boundary point k = (0.5, 0, 0). The least direct gap lies at a point near k = (0.42, 0, 0). Here k is in the reciprocal axes of the conventional cell."]}, "run_times": {"relaxation_and_ground_state": ["The learned potential PET-MAD, first guess at the structure, which DFT may not use (32 atoms): 12 s on 4 vCPUs (Intel Xeon).", "r²SCAN single point (32 atoms, 30 k-points, spin-polarised): 41 s on 4 vCPUs (AMD EPYC).", "r²SCAN single point (32 atoms, 112 k-points): 14 s on 16 vCPUs (AMD EPYC).", "r²SCAN relaxation (32 atoms, 30 k-points, 6 steps): 16 s on 16 vCPUs (AMD EPYC).", "r²SCAN single point with band energies (32 atoms, 30 k-points, bands at 52 k-points): 19 s on 16 vCPUs (AMD EPYC).", "r²SCAN single point with band energies, 2 runs (32 atoms, 30 k-points): 21 s (bands at 7 k-points) and 31 s (bands at 8 k-points) on 4 vCPUs (AMD EPYC).", "Together these used 20 vCPU-minutes."]}}